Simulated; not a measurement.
{"fragment": "SiH4", "formula": "SiH4", "covered_by": "CH3CH(CH3)O*, 6 in the cell, or 4.4 a nm²", "face": "C54-TiSi₂(111)", "about": "Part of a network of reactions for the thermal atomic layer deposition of TiSi2 on itself. The slab was cut from the crystal at rev-vdW-DF2's lattice (a = 4.805, b = 8.267, c = 8.541 Å), and is 6.9 Å thick, with its lowest 42% of atoms held and Si outermost. In rev-vdW-DF2 it had the lowest surface energy of 26 endings of 9 low-index faces that aren't polar, each in its smallest cell, at chemical potentials midway between those of the film's equilibria with its two neighbouring solids. In rev-vdW-DF2's tests of this slab with Cl, CO and an adatom, a finer k-mesh than the energies' moved an energy of adsorption by up to 0.01 eV (1.1%), a wider cell (where the site was the same) by 0.006 eV (0.5%), and more held layers by 0.04 eV (3.5%), where the percentages are of those energies' mean size. The film is taken to be this form of the crystal, though it may grow in another, or be amorphous.", "method": "Plane-wave PAW DFT in our DFT code. rev-vdW-DF2 made the structures and vibrations, from starts that learned potentials proposed, and r²SCAN+rVV10, optB88-vdW and RPBE are single points on those structures. optB88-vdW is close kin to rev-vdW-DF2, so their agreement shows little. RPBE has no dispersion, so it binds large fragments too weakly, to the slab and to each other. A star marks what is adsorbed. Energies are electronic, with no zero-point energy unless they say so. PET-MAD ran with D3 dispersion. The slab is Ti24Si48, with its lowest 30 atoms held, in a cell of 1.36 nm² by 27.5 Å, with a dipole correction. Its k-mesh is 2×2 shifted for structures and 3×3 for energies, which are extrapolated from a Gaussian smearing of 0.2 eV. Each energy had a search for lower electronic states. rev-vdW-DF2's also tested for a magnet, and the other methods have spin only where it found one. In a bond or a structure the slab's atoms are marked (s) and the layer's (l), and z is from the slab's highest atom under the layer alone. Atoms count as bonded within 1.22 times the sum of their covalent radii plus 0.1 Å, and hollows of different stacking aren't told apart. Wavenumbers are with the slab held still, so by the reduced mass the stretch of a bond to one of its atoms is too low, by up to about half where that atom is much the lighter. The layer is held still too, so the stretch of a heavy atom's bond to one of its light atoms can be several times too low. The layer's copies are spectators, and whatever the equation names is added to them. Every structure has that same count, which stay whole on the slab but are arranged anew, and its energy is taken against the layer alone, as its own search arranged it, which needn't be the lowest way. What is added can squeeze the spectators into the rest of a small cell, which can cost more than on a wide face at this coverage. Only a metal atom that is added, bare or in a complex, may bond to spectators, and not if one of its ligands is their like. Any other bond to one counts as another species, and so as another step. Whether such a layer would form, or last at a process's temperature, isn't tested here.", "the_layer_alone_in_rev-vdW-DF2": {"copies_by_their_bonds": {"O to 1 Si": 3, "O to 1 Si and 1 Ti": 3}, "it_rebuilds_the_face": "It moves atoms of the slab by up to about 1.1 Å."}, "known_errors": ["Against 9 binding energies of H, O and small molecules on Ru, Rh and Ir, derived from measurements, the mean absolute error was 0.33 eV (29% of the mean size) in rev-vdW-DF2, 0.49 (43%) in r²SCAN+rVV10, 0.33 (29%) in optB88-vdW and 0.29 (25%) in RPBE. In rev-vdW-DF2, all of them were too strong. RPBE's error is mostly that of NH₃ and two alkanes, which it binds too weakly or not at all. In rev-vdW-DF2, 7 differences between them of over 0.2 eV (0.61 on average) were 25% off, and 100% had the right sign. So rev-vdW-DF2 missed our pass mark (0.2 eV and 25%, with differences under 50% off and 85% right in sign). Trends between faces are barely tested. No measured case had a halogen, a precursor or a large ligand, or was on Mo or a compound.", "That check is of clean faces. Among spectators only two values were checked, water's binding among O on Ru and CO's barrier to burning among O on Rh (with 0.44 of a layer, against the measured 0.5), and the mean absolute error was 0.18 eV (20% of the mean size) in rev-vdW-DF2, 0.33 (37%) in r²SCAN+rVV10, 0.18 (21%) in optB88-vdW and 0.27 (30%) in RPBE. These are too few for a pass.", "A lower arrangement may exist. A fragment that is no step's reactant has seldom had such a start.", "Of 161 random states and tops on covered faces, a search twice as long from another seed found one lower by over 0.1 eV for 29 (18%), by 1.12 eV at most, and only a higher one for 25. It found one for 1 of the 2 that had none.", "In 14 random cases with no spin in the narrower cells, VASP's r²SCAN+rVV10 gave the saddles' heights over their two ends within 0.008 eV of this program's on average (1.0% of their mean size), and 0.04 eV at worst."], "search": "The learned potential PET-MAD relaxed 56 starts, and then 48 changes to the lowest. The starts brought the free molecule down onto the layer or into a hole in it, or took its poses from the clean face, so a lower form may lie behind a barrier. One more had DFT's state on the clean face, held while the spectators settled. Some were set aside, as it broke up (8 starts); a spectator broke up (1 start). Another learned potential relaxed the lowest again. DFT relaxed 7 of the proposed structures.", "reaction": "SiH4(g) → SiH4*", "its_energy_eV": {"covered": {"rev-vdW-DF2": -0.15, "r²SCAN+rVV10": -0.15, "optB88-vdW": -0.22, "RPBE": 0.07, "range": "0.29 eV, 197% of their mean size (0.07 eV without RPBE)", "signs": "differ, but only by RPBE's"}, "clean": {"rev-vdW-DF2": -0.2, "r²SCAN+rVV10": -0.19, "optB88-vdW": -0.25, "RPBE": 0.1}}, "rise_from_the_clean_face_eV": {"rev-vdW-DF2": 0.04, "r²SCAN+rVV10": 0.05, "optB88-vdW": 0.03, "RPBE": -0.02, "range": "0.07 eV, of values near zero (0.02 eV without RPBE)", "signs": "too near zero to tell"}, "entrance": {"about": "A rough estimate of what it costs to get through the layer. PET-MAD pressed the molecule through the layer onto the slab and lifted it off in several ways, and DFT relaxed only the highest point of the lowest one or two, with the height of its centre held and springs that keep its bonds from stretching far, which can raise it. A point whose layer then moved by over 0.8 Å is passed over, so the easiest way in may be lower. It lay 3.7 Å from the slab. That is no saddle, it includes any rearranging of the layer, and the factor has no entropy. The layer moved by up to 0.4 Å in that relaxation, so a point further in may lie higher.", "above_the_free_molecule_eV": {"rev-vdW-DF2": 0.42, "r²SCAN+rVV10": 0.34, "optB88-vdW": 0.32, "RPBE": 1.08, "range": "0.76 eV, 141% of their mean size (0.10 eV without RPBE)", "signs": "agree"}, "°C": [200, 300, 400], "log10_Boltzmann_factor": {"rev-vdW-DF2": [-4.5, -3.7, -3.1], "r²SCAN+rVV10": [-3.7, -3.0, -2.6], "optB88-vdW": [-3.4, -2.8, -2.4], "RPBE": [-11.5, -9.5, -8.1], "range": [8.1, 6.7, 5.7], "range_without_RPBE": [1.1, 0.9, 0.7]}}, "in_rev-vdW-DF2": {"bonded": "it lies clear of the slab", "bonded_on_the_clean_face": "no bond to the slab", "bonds_to_the_slab_Å": "none, and the nearest contact is 5.51 Å", "own_bonds_Å": {"Si1–H2": 1.49, "Si1–H3": 1.49, "Si1–H4": 1.49, "Si1–H5": 1.49}, "bader_charge_e": 0.0, "bader_charges_e": {"Si1": 2.62, "H2": -0.66, "H3": -0.65, "H4": -0.65, "H5": -0.66}, "work_function_eV": {"the_layer_alone": 3.13, "with_it": 3.14}, "wavenumbers_cm-1": "29 38 59 71 113 135 883 884 887 947 949 2169 2177 2184 2185", "to_the_nearest_spectators_Å": ["H4–H(l) 2.70", "H3–H(l) 2.71", "Si1–H(l) 3.24"], "structure_Å": "Si1 0.00 0.00 5.87; H2 -0.15 -0.13 7.35; H3 -1.26 -0.42 5.20; H4 1.13 -0.86 5.41; H5 0.29 1.42 5.53; H(l) 1.24 -3.26 4.17; H(l) -2.94 0.46 3.27; H(l) 0.45 1.20 2.90"}, "doubts": ["Some of these results are doubtful; see the notes after them."], "notes_on_the_results": {"doubts": ["SiH4*, with the layer, moves an atom of the slab by about 1.12 Å, so it doesn't simply lie on the face as that was cut.", "In rev-vdW-DF2 2 of 7 starts of SiH4* didn't stay as they were. The lowest of those became SiH3* + H*, 0.14 eV above the given state, which may be short-lived.", "On PET-MAD 9 of 56 starts of SiH4* broke up, so it may split where it reaches the slab, as most of those starts put it in a ready hole in the layer. Its state is only the lowest that stayed whole.", "SiH4* on the clean face has a pose 0.14 eV lower in rev-vdW-DF2 that counts as broken, though its Si–H distance is only 1.97 Å, so its energy depends on where a bond is taken to end.", "In rev-vdW-DF2 4 of 6 starts of SiH4* on the clean face didn't stay as they were. The lowest of those became SiH3* + H*, 0.14 eV below the given state, which may be short-lived."]}, "run_times": ["a search for a fragment's layers with the learned potential PET-MAD (204 atoms): 7,792 s on 16 vCPUs (AMD EPYC).", "anneals by molecular dynamics, and relaxations with a learned potential, and not DFT (138 atoms): 134 s on one shared H100.", "relaxations with a learned potential, and not DFT, 2 runs (138 to 143 atoms): 3 s each on one shared H100.", "rev-vdW-DF2 relaxation of a slab in our DFT code, 12 runs (138 to 143 atoms): 182 to 421 s each on 16 vCPUs (AMD EPYC, Intel Xeon).", "rev-vdW-DF2 single point on a slab in our DFT code, with a search for lower electronic states, 8 runs (138 to 143 atoms): 39 to 818 s each on 16 vCPUs (AMD EPYC, Intel Xeon).", "a search for a fragment's poses with the learned potential PET-MAD (77 atoms): 201 s on 16 vCPUs (AMD EPYC).", "a search for a fragment's poses among spectators with the learned potential PET-MAD (143 atoms): 2,107 s on 16 vCPUs (Intel Xeon).", "a search for spectators' places around a held fragment with the learned potential PET-MAD (143 atoms): 778 s on 16 vCPUs (Intel Xeon).", "r²SCAN+rVV10 single point on a slab in our DFT code, with a search for lower electronic states, 5 runs (138 to 143 atoms): 206 to 297 s each on 16 vCPUs (AMD EPYC, Intel Xeon).", "optB88-vdW single point on a slab in our DFT code, with a search for lower electronic states, 5 runs (138 to 143 atoms): 55 to 116 s each on 16 vCPUs (AMD EPYC, Intel Xeon).", "RPBE single point on a slab in our DFT code, with a search for lower electronic states, 5 runs (138 to 143 atoms): 51 to 132 s each on 16 vCPUs (AMD EPYC, Intel Xeon).", "rev-vdW-DF2 force constants of an adsorbate by finite differences in our DFT code (143 atoms): 443 s on 16 vCPUs (AMD EPYC).", "rev-vdW-DF2 relaxation with a molecule's height held in our DFT code, with the learned potential PET-MAD choosing the steps, 2 runs (143 atoms): 98 to 207 s each on 16 vCPUs (AMD EPYC, Intel Xeon)."]}